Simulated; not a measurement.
{"formula": "Sc2NiPt2Zn", "space_group": "Ibam", "property": "orbital make-up of the electronic states", "method": {"name": "r²SCAN, with Löwdin's projections of the states", "program": "our DFT code", "known_error": "In our tests on 61 crystals, our DFT code and VASP agreed within 0.05 eV on a centre and 1 point on a share nine times in ten, but another choice of orbitals often changes a share by 10 to 60% of itself, and typically moves a centre by 0.1 eV, or by 0.3 for an early metal's d and 0.7 for a metal's p."}, "notes": ["Our DFT code projects the states on free atoms' orbitals, made orthogonal by Löwdin's method, and our own script averages over energy, so counts and shares are approximate.", "A shell's centre is the mean energy of the middle 80% of its filled states, over all its element's atoms, and its marks are the means around their 10% and 90% points. Its count includes its share of the bonds, so a formally empty shell has one too.", "In our tests against measurement (in arXiv:1505.05245 and arXiv:2007.11150), r²SCAN put the d states of Zn and Cd 1.6 to 3.2 eV too high.", "Energies are from the Fermi level, and states are counted down to −12 eV, or −17 for Sc 3d and Zn 3d. A shell may have gaps between its marks, so its centre is a mean and needn't be a level. Weight in a distant band can pull a mark far out, and the centre too.", "Densities of states are of both spins, and are converged to about 5%, except beside narrow peaks and in dips. Those at the Fermi level are averaged over about 0.1 eV, so beside a steep edge they take in its tail.", "The rest of the states lies in shells that aren't named, such as most elements' outer s, or in no orbital, as between the atoms. Most metals' empty p shells aren't projected on, so their neighbours' counts and shares take in part of that weight.", "The d shell of Sc is wide enough to take in part of the neighbours' states, so its weight in the filled states and at the Fermi level can be too high.", "These states are calculated without spin–orbit coupling, which would split Pt 5d."], "structure": {"cell": {"a": 5.357, "b": 13.896, "c": 5.374}, "sites": [["Sc", "8j", 0.2445, 0.3247, 0], ["Ni", "4a", 0, 0, 0.25], ["Pt", "8j", 0.2446, 0.1273, 0], ["Zn", "4b", 0.5, 0, 0.25]], "relaxed_in": "r²SCAN", "starting_structure": "a calculated one from the Alexandria database"}, "values": {"filled_shells": {"Sc 3d": {"electrons_per_atom": 1.8, "centre_eV": -2.55, "lower_mark_eV": -4.9, "upper_mark_eV": -0.5}, "Ni 3d": {"electrons_per_atom": 8.9, "centre_eV": -1.45, "lower_mark_eV": -3.7, "upper_mark_eV": -0.7}, "Pt 5d": {"electrons_per_atom": 9.1, "centre_eV": -3.89, "lower_mark_eV": -4.9, "upper_mark_eV": -2.3}, "Zn 3d": {"electrons_per_atom": 10.0, "centre_eV": -7.71, "lower_mark_eV": -8.0, "upper_mark_eV": -7.0}}, "states_at_the_fermi_level_per_eV_per_atom": 0.37, "mean_states_per_eV_per_atom_in_ranges_from_the_fermi_level": {"−1.5 to 0 eV": 1.12, "−0.3 to 0 eV": 0.33, "0 to 0.3 eV": 0.51, "0 to 1.5 eV": 0.64}, "shares_at_the_fermi_level_percent": {"Sc 3d": 38, "Ni 3d": 16, "Pt 5d": 8, "the rest": 38}, "states_at_the_fermi_level_per_eV_per_atom_of_its_element": {"Sc 3d": 0.42, "Ni 3d": 0.35, "Pt 5d": 0.092, "Zn 3d": 0.006}}, "ground_state": {"method": "r²SCAN", "program": "our DFT code", "energy_above_hull_meV_per_atom": 77, "magnetic_order": "none"}, "notes_on_the_results": {"notes": ["Within 1.5 eV of the Fermi level the density of states, per eV and atom and averaged over about 0.1 eV, is highest (2.06) at −1.35 eV. It stays above half of that from −1.53 to −0.68 eV, which reaches beyond those 1.5 eV. Within 1.5 eV of the Fermi level it is lowest (0.34) at −0.20 eV."]}, "run_times": {"this_property": ["Our DFT code, r²SCAN single point with density of states (12 atoms, 7×7×7 k-mesh, 13×13×13 k-mesh for the density of states): 48 s on 16 vCPUs (Intel Xeon)."]}}